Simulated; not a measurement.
{"formula": "AgAsF6", "space_group": "Fm-3m", "property": "effective masses", "method": {"name": "r²SCAN without spin–orbit coupling or phonons, as the bare bands' conductivity masses, averaged over each edge's carriers at 300 K", "program": "The DFT code and BoltzTraP2 26.3.1", "known_error": "We have no test on bands as narrow as its holes', whose masses depend strongly on the functional, and whose real carriers often hop as small polarons, while in our tests the electrons' masses of 12 semiconductors were 8% off HSE06's."}, "notes": ["The distance to the next band is the least at one k-point, among the states within 0.1 eV of the edge.", "The remaining notes are on the crystal's structure and ground state.", "r²SCAN puts Cu's and Ag's filled d levels too high, so such a compound's gap is typically 1 to 2 eV too narrow, and can close."], "caution": "The crystal's structure or ground state is in some doubt; see the notes after the results.", "values": {"electron_mass_mₑ": 0.59, "electron_density_of_states_mass_mₑ": 0.58, "effective_density_of_conduction_states_at_300_K_per_cm3": 1.1e+19, "conduction_bottom_at": "Γ", "distance_to_the_next_conduction_band_eV": 4.37, "hole_mass_mₑ": 4.0, "hole_density_of_states_mass_mₑ": 16, "effective_density_of_valence_states_at_300_K_per_cm3": 1.6e+21, "valence_top_at": "X", "distance_to_the_next_valence_band_eV": 0.0}, "structure": {"cell": {"a": 8.34}, "sites": [["Ag", "4a", 0, 0, 0], ["As", "4b", 0.5, 0.5, 0.5], ["F", "24e", 0.291, 0, 0]], "relaxed_in": "r²SCAN", "starting_structure": "a calculated one from the Materials Project"}, "ground_state": {"method": "r²SCAN", "program": "dft", "energy_above_hull_meV_per_atom": 25, "magnetic_order": "none"}, "notes_on_the_results": {"notes": ["The valence band comes within 0.02 eV of its top at Γ too.", "The remaining notes are on the crystal's structure and ground state.", "The crystal lies 25 meV per atom above another structure of this formula, one from Alexandria in space group R-3."]}, "run_times": {"this_property": ["r²SCAN single point with band energies, 4 runs (8 atoms, 4×4×4 k-mesh): from 4 s (bands at 1 k-point) to 16 s (bands at 115 k-points) on 4 vCPUs (AMD EPYC), summing to 40 s.", "r²SCAN single point with band energies, 2 runs (8 atoms, 4×4×4 k-mesh, bands at 320 k-points): 7 to 8 s each on 16 vCPUs (AMD EPYC).", "BoltzTraP2, band interpolation and Boltzmann transport (8 atoms, 3 bands, 191 irreducible k-points): 4 s on 4 vCPUs (Intel Xeon).", "Together these used 6.9 vCPU-minutes."]}}